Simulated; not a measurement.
{"formula": "Ca2Hf3O8", "space_group": "C2/m", "property": "band gap", "method": {"name": "HSE06, without phonons or spin–orbit coupling, but for the values that name the coupling", "program": "dft"}, "notes": ["HSE06's band edges were sought on its k-mesh, at points where the ground state's bands lie at or near their edges, and where its own levels pointed to a narrower gap. So a place that symmetry doesn't fix is usually taken from those bands, and is only rough.", "The change that spin–orbit coupling makes to the gap is from HSE06 made self-consistent with it.", "Coordinates of k are in the reciprocal axes of the conventional cell."], "caution": "The crystal's structure or ground state is in some doubt; see the notes after the results.", "structure": {"cell": {"a": 11.298, "b": 6.449, "c": 5.379, "beta": 110.98}, "sites": [["Ca", "4i", 0.2796, 0, 0.8479], ["Hf", "2a", 0, 0, 0], ["Hf", "4h", 0, 0.2639, 0.5], ["O", "4i", 0.1012, 0, 0.4127], ["O", "4i", 0.396, 0, 0.5654], ["O", "8j", 0.1099, 0.2192, 0.8969]], "relaxed_in": "r²SCAN", "starting_structure": "a calculated one, made by putting other elements into a structure from the Materials Project or the Crystallography Open Database and relaxing it with the learned potential PET-OMat"}, "values": {"band_gap_eV": 5.82, "gap_type": "indirect", "valence_top_at": "near k = (0, 0.55, 0)", "conduction_bottom_at": "zone-boundary point k = (0, 0, 0.5)", "least_direct_gap_eV": 5.97, "least_direct_gap_at": "near k = (0.22, 0.02, −0.49)", "band_gap_with_spin_orbit_eV": 5.82, "least_direct_gap_with_spin_orbit_eV": 5.96}, "ground_state": {"method": "r²SCAN", "program": "dft", "energy_above_hull_meV_per_atom": 62, "band_gap_eV": 4.73, "band_gap_with_spin_orbit_eV": 4.72, "magnetic_order": "none"}, "notes_on_the_results": {"notes": ["The remaining notes are on the crystal's structure and ground state.", "Learned potentials relaxed some other structures of this formula and put them higher, and DFT didn't calculate them, so one may still be lower."], "on_the_method": {"known_error": "In our tests on crystals other than halides to which it gave 4 to 6 eV, HSE06 missed 14 measured band gaps by 0.4 eV on average, nearly always too narrow, and 28 edges of absorption by as much, either way."}}, "run_times": {"this_property": ["HSE06 single point with band energies, 2 runs (13 atoms): 11 s (24 k-points, bands at 3 k-points) and 20 s (30 k-points, bands at 8 k-points) on 16 vCPUs (AMD EPYC).", "HSE06+SOC single point with band energies (13 atoms, 24 k-points, bands at 3 k-points): 82 s on 16 vCPUs (AMD EPYC).", "Together these used 30 vCPU-minutes."]}}